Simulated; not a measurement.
{"formula": "C13H15FN2O2", "space_group": "C2/c", "property": "electric field gradients and quadrupole couplings", "method": {"name": "r²SCAN+rVV10", "program": "dft", "known_error": "In our tests on 74 crystals, 83 quadrupole couplings of various elements lay typically 10% from the measured ones, and within 25% four times in five, though small ones can be far off."}, "notes": ["The gradients are for atoms at rest. Vzz is the tensor's principal value of largest size. A coupling is the size of eQVzz/h, for the isotope's tabulated quadrupole moment Q (Stone, IAEA, INDC(NDS)-0833, 2021). A site's number counts its element's sites in the structure's order.", "Our tests had no ²H, and no ¹⁴N in a molecule. Where water or a CH₃, NH₃ or NH₄ group turns, a measured coupling is an average, and can be far smaller.", "The remaining notes are on the crystal's structure and ground state.", "In a crystal of molecules, the gap in r²SCAN+rVV10 was typically 35 to 45% narrower than by G₀W₀ in our tests."], "caution": "Some of these results are doubtful; see the notes after them.", "structure": {"cell": {"a": 16.16, "b": 10.165, "c": 7.373, "beta": 109.39}, "sites": [["C", "4e", 0, 0.1231, 0.25], ["C", "8f", 0.0706, 0.088, 0.8709], ["C", "8f", 0.0731, 0.0511, 0.3753], ["C", "8f", 0.1413, 0.1616, 0.9913], ["C", "8f", 0.1489, 0.1132, 0.5003], ["C", "8f", 0.2133, 0.0979, 0.1128], ["C", "8f", 0.2176, 0.0403, 0.6168], ["H", "4e", 0, 0.7458, 0.25], ["H", "8f", 0.0474, 0.3067, 0.3493], ["H", "8f", 0.0688, 0.4305, 0.6159], ["H", "8f", 0.071, 0.5028, 0.4334], ["H", "8f", 0.1372, 0.2682, 0.9866], ["H", "8f", 0.1532, 0.2197, 0.5045], ["H", "8f", 0.2244, 0.4123, 0.2869], ["H", "8f", 0.2323, 0.3466, 0.792], ["O", "8f", 0.1031, 0.4381, 0.5292], ["N", "4e", 0, 0.2533, 0.25], ["N", "4e", 0, 0.848, 0.25], ["F", "4e", 0, 0.5894, 0.25]], "relaxed_in": "r²SCAN+rVV10", "starting_structure": "a measured one from the Crystallography Open Database"}, "values": {"sites": {"C1": {"Vzz_1e21_V_per_m2": 3.71, "asymmetry": 0.56}, "C2": {"Vzz_1e21_V_per_m2": -2.8, "asymmetry": 0.67}, "C3": {"Vzz_1e21_V_per_m2": 1.3, "asymmetry": 0.64}, "C4": {"Vzz_1e21_V_per_m2": 2.13, "asymmetry": 0.52}, "C5": {"Vzz_1e21_V_per_m2": 3.01, "asymmetry": 0.31}, "C6": {"Vzz_1e21_V_per_m2": 3.62, "asymmetry": 0.05}, "C7": {"Vzz_1e21_V_per_m2": 2.92, "asymmetry": 0.11}, "H1": {"Vzz_1e21_V_per_m2": 2.34, "asymmetry": 0.23, "isotope": "2H", "quadrupole_coupling_size_MHz": 0.162, "highest_NQR_line_MHz": 0.131}, "H2": {"Vzz_1e21_V_per_m2": 2.98, "asymmetry": 0.19, "isotope": "2H", "quadrupole_coupling_size_MHz": 0.206, "highest_NQR_line_MHz": 0.164}, "H3": {"Vzz_1e21_V_per_m2": 3.55, "asymmetry": 0.12, "isotope": "2H", "quadrupole_coupling_size_MHz": 0.245, "highest_NQR_line_MHz": 0.191}, "H4": {"Vzz_1e21_V_per_m2": 3.48, "asymmetry": 0.12, "isotope": "2H", "quadrupole_coupling_size_MHz": 0.241, "highest_NQR_line_MHz": 0.188}, "H5": {"Vzz_1e21_V_per_m2": 2.85, "asymmetry": 0.08, "isotope": "2H", "quadrupole_coupling_size_MHz": 0.197, "highest_NQR_line_MHz": 0.151}, "H6": {"Vzz_1e21_V_per_m2": 2.76, "asymmetry": 0.09, "isotope": "2H", "quadrupole_coupling_size_MHz": 0.191, "highest_NQR_line_MHz": 0.148}, "H7": {"Vzz_1e21_V_per_m2": 2.91, "asymmetry": 0.06, "isotope": "2H", "quadrupole_coupling_size_MHz": 0.201, "highest_NQR_line_MHz": 0.154}, "H8": {"Vzz_1e21_V_per_m2": 2.88, "asymmetry": 0.04, "isotope": "2H", "quadrupole_coupling_size_MHz": 0.199, "highest_NQR_line_MHz": 0.151}, "O": {"Vzz_1e21_V_per_m2": -12.9, "asymmetry": 0.89, "isotope": "17O", "quadrupole_coupling_size_MHz": 7.97, "highest_NQR_line_MHz": 2.15}, "N1": {"Vzz_1e21_V_per_m2": -5.26, "asymmetry": 0.53, "Vzz_axis": "at 88° to the line to its nearest atom, an H", "isotope": "14N", "quadrupole_coupling_size_MHz": 2.6, "highest_NQR_line_MHz": 2.29}, "N2": {"Vzz_1e21_V_per_m2": -4.95, "asymmetry": 0.69, "Vzz_axis": "at 90° to the line to its nearest atom, an H", "isotope": "14N", "quadrupole_coupling_size_MHz": 2.44, "highest_NQR_line_MHz": 2.26}, "F": {"Vzz_1e21_V_per_m2": 0.5, "asymmetry": 0.07}}}, "ground_state": {"method": "r²SCAN+rVV10", "program": "dft", "energy_above_hull_meV_per_atom": 121, "magnetic_order": "none"}, "notes_on_the_results": {"notes": ["By Löwdin's projections, N1's p orbital along the axis of Vzz holds 1.59 electrons, and the two across it 1.30 each on average; N2's p orbital along the axis of Vzz holds 1.51 electrons, and the two across it 1.25 each on average. These counts move charge from anions to cations, so they compare only between sites with like neighbours, and to about 0.03 electron. In our tests such counts followed large changes of a gradient, but not always those of about 10%.", "Where the asymmetry is near 1, Vzz's sign and axis say little.", "The remaining notes are on the crystal's structure and ground state.", "Its volume ends 6% smaller than in the measured structure from which it began. The calculation leaves out thermal and zero-point expansion."]}, "run_times": {"this_property": ["r²SCAN+rVV10 single point with electric field gradients (66 atoms, 75 k-points): 23 s on 16 vCPUs (Intel Xeon).", "r²SCAN+rVV10 single point (66 atoms, 75 k-points): 37 s on 16 vCPUs (Intel Xeon).", "Together these used 16 vCPU-minutes."]}}